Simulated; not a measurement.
{"formula": "CsLuMnO3", "space_group": "Cmcm", "property": "altermagnetism and spin splitting", "method": {"name": "r²SCAN+U (U = 1.7 eV on Mn)", "program": "dft", "known_error": "Its classing of a given order agreed with a second analysis for all 137 antiferromagnets in our tests, so it is as sure as the calculated order and structure."}, "notes": ["In the calculated order, spins are opposed in all of the Mn–Mn pairs at 3.50 Å and in none at 4.99 Å. The real crystal's pattern can be another.", "The remaining notes are on the crystal's structure and ground state.", "In our tests on oxides of divalent Mn or Ni, the gap in r²SCAN with a U was mostly too narrow, by up to 1.8 eV.", "r²SCAN+U can choose the wrong magnetic order, or give one to a crystal that really has none."], "values": {"is_altermagnet": false, "largest_spin_moment_within_a_sphere_μB": 3.79}, "structure": {"cell": {"a": 3.498, "b": 14.212, "c": 9.012}, "sites": [["Cs", "4c", 0, 0.3004, 0.25], ["Lu", "4a", 0, 0, 0], ["Mn", "4c", 0, 0.5756, 0.25], ["O", "4c", 0, 0.9865, 0.25], ["O", "8f", 0, 0.4022, 0.5365]], "relaxed_in": "r²SCAN+U (U = 1.7 eV on Mn)", "starting_structure": "a calculated one from the Open Quantum Materials Database"}, "ground_state": {"method": "r²SCAN+U", "program": "dft", "energy_above_hull_meV_per_atom": 54, "magnetic_order": "antiferromagnetic"}, "notes_on_the_results": {"notes": ["It isn't an altermagnet, since a translation takes one spin's atoms to the other's, which makes the two spins' bands the same at every k-point. None of the orders that were searched is one."]}}